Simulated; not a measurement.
{"formula": "Mn3O2F6", "space_group": "Pc", "property": "relaxed structure and formation energy", "method": {"name": "r²SCAN+U (U = 1.7 eV on Mn)", "program": "dft", "known_error": "On oxides and halides with a U in our tests, it missed measured formation enthalpies by 0.03 eV per atom and volumes by 1% on average. Its competing phases and elements may have used any of our builds. Put on one zero, their energies agreed within 0.13 meV per atom in nine of ten, but about one magnetic run in fifty ended in another state."}, "notes": ["A learned potential took the relaxation's first steps, and DFT finished it. No distortion of lower symmetry was looked for, except any that an order of spins or orbitals brings, so the crystal may be unstable against one.", "The hull is built from a list of measured and predicted phases of these elements, in the same method. Most of those were relaxed by a learned potential and then loosely by DFT, which in a few left the potential's cell as it was.", "The energies of the metals with a U, and of O₂, F₂ and Cl₂, each have a shift that is fitted to measured formation enthalpies.", "In our tests on fluorides of Cr and Co, the method favoured the metal's higher valence by about 0.2 eV per metal atom, which bears on the energy above the hull.", "A label such as Mn1 counts that element's sites, in the structure's order.", "The formation energy is relative to Mn's fitted energy, O₂'s fitted energy and F₂'s fitted energy.", "r²SCAN+U can choose the wrong magnetic order, or give one to a crystal that really has none.", "With a U, an order of the d orbitals can distort a crystal far more than it really does."], "caution": "Some of these results are doubtful; see the notes after them.", "values": {"formation_energy_eV_per_atom": -2.455, "energy_above_hull_meV_per_atom": 63, "band_gap_eV": 0.0, "states_at_fermi_level_per_eV_per_atom": 0.017, "unenhanced_sommerfeld_coefficient_mJ_per_K2_per_mol_of_atoms": 0.04, "density_g_per_cm3": 4.13, "volume_Å3_per_atom": 11.36, "magnetic_order": "ferromagnetic", "kind_of_order_is_decided_in_this_method": false, "net_moment_μB_per_formula_unit": 11.0, "dimensions_of_bonding": 3, "is_polar": true, "nearest_neighbours_Å": {"Mn–F": 1.82, "Mn–O": 1.86}, "neighbours": {"Mn1": "4 F (1 at 1.82, 2 at 1.87 and 1 at 1.92 Å) and 2 O at 1.86 Å [MnF₄O₂ octahedron, angles 82 to 96°]", "Mn2": "2 O at 1.88 and 1.92 Å and 4 F at 1.98 to 2.06 Å [MnO₂F₄ octahedron, angles 78 to 104°]", "Mn3": "4 F at 1.82 to 2.03 Å and 2 O at 1.95 and 2.03 Å [MnF₄O₂ octahedron, uneven bonds, angles 81 to 95°]", "O1 and O2": "3 Mn at 1.86 to 2.03 Å", "F1 and F2": "2 Mn (1 at 1.82 and 1 at 2.05 to 2.06 Å) (135 to 140° apart)", "F3 and F6": "2 Mn at 1.85 to 2.01 Å (98 to 100° apart)", "F4 and F5": "2 Mn at 1.87 to 2.03 Å (139 to 143° apart)"}, "shortest_distances_of_other_pairs_Å": {"Mn–Mn": 2.9}, "lowest_mixture_of_other_formulas": [{"formula": "MnF3", "space_group": "C2/c", "share_of_atoms": 0.727, "formation_energy_eV_per_atom": -2.774, "structure_is_from": "the Materials Project"}, {"formula": "MnO2", "space_group": "P4_2/mnm", "share_of_atoms": 0.273, "formation_energy_eV_per_atom": -1.836, "structure_is_from": "the Materials Project"}], "energy_above_that_mixture_meV_per_atom": 63}, "structure": {"cell": {"a": 5.407, "b": 4.7, "c": 9.869, "beta": 95.06}, "sites": [["Mn", "2a", 0, 0.2232, 0], ["Mn", "2a", 0.227, 0.2334, 0.7448], ["Mn", "2a", 0.4786, 0.2733, 0.4905], ["O", "2a", 0.2098, 0.0679, 0.5664], ["O", "2a", 0.2505, 0.4081, 0.9173], ["F", "2a", 0.0424, 0.4159, 0.1604], ["F", "2a", 0.4394, 0.0976, 0.3254], ["F", "2a", 0.5147, 0.4213, 0.6652], ["F", "2a", 0.73, 0.0267, 0.0593], ["F", "2a", 0.7641, 0.4907, 0.437], ["F", "2a", 0.9481, 0.0529, 0.829]], "relaxed_in": "r²SCAN+U (U = 1.7 eV on Mn)", "before_relaxation": {"source": "a calculated one from the Materials Project", "space_group": "P2_1/c", "cell": {"a": 5.502, "b": 4.735, "c": 10.252, "beta": 95.5}, "sites": [["Mn", "2a", 0, 0, 0], ["Mn", "4e", 0.2378, 0.0228, 0.7456], ["O", "4e", 0.0152, 0.1811, 0.1746], ["F", "4e", 0.2019, 0.666, 0.0853], ["F", "4e", 0.2787, 0.187, 0.9146], ["F", "4e", 0.4884, 0.7383, 0.8105]]}}, "notes_on_the_results": {"notes": ["The states at the Fermi level are averaged over about 0.1 eV. The mesh of k-points doesn't resolve so few, so they and the Sommerfeld coefficient are only rough.", "The crystal's relaxation began in space group P2_1/c with 22 atoms in the primitive cell, and didn't keep that symmetry.", "Through their 2 O and 4 F, Mn1 and Mn3 each share an edge with 1 Mn, and corners with 6 Mn (Mn–O/F–Mn 127 to 143°). Through its 2 O and 4 F, Mn2 shares edges with 2 Mn, and corners with 4 Mn (Mn–O/F–Mn 127 to 140°).", "No other structure of this formula was found to lie lower.", "The gap depends on the magnetic order: on the k-points of the final runs in r²SCAN+U, an order with opposed spins at +5.8 meV per Mn has a gap of about 0.7 eV, where the given order has none.", "Occupations of the d shells' natural orbitals, out of 1 for each spin, with U = 1.7 eV on Mn: Mn2, majority 1.00, 0.99 × 2, 0.97, 0.50 and minority 0.21, 0.11, 0.08, 0.05, 0.04; Mn1, majority 0.99 × 3, 0.54, 0.46 and minority 0.27, 0.25, 0.13, 0.11, 0.10; Mn3, majority 0.99 × 3, 0.90, 0.40 and minority 0.22, 0.16, 0.07 × 3.", "The electrons with a U may settle in several states, and this is the lowest that a search found in this cell. The orbitals with a U have less symmetry than the starting structure, and the atoms were free to follow.", "Any gap is under 0.05 eV, as the valence and conduction bands touch or nearly do. They are at most 0.02 eV apart.", "The crystal comes out as a metal with its U, which suits insulators: a U favours moments, and an order of charges or orbitals that would open a gap can be missed."]}, "run_times": {"relaxation_and_ground_state": ["The learned potential PET-OMat, first guess at the structure, which DFT may not use (22 atoms): 13 s on 4 vCPUs (AMD EPYC).", "r²SCAN+U single point, 14 runs (22 atoms, spin-polarised): from 19 s (24 k-points, light settings) to 51 s (40 k-points) on 4 vCPUs (Intel Xeon), summing to 8.1 min.", "r²SCAN+U single point, 27 runs (spin-polarised): from 8 s (22 atoms, 120 k-points, light settings) to 74 s (44 atoms, 60 k-points, light settings) on 16 vCPUs, summing to 12 min.", "r²SCAN+U search for the lowest filling of the orbitals, 3 runs (22 atoms, 12 k-points, spin-polarised, light settings): 33 to 59 s each on 4 vCPUs (Intel Xeon), summing to 2.1 min.", "r²SCAN+U relaxation, 14 runs (spin-polarised): from 30 s (22 atoms, 168 k-points, 2 steps) to 3.2 min (44 atoms, 54 k-points, 13 steps) on 16 vCPUs, summing to 19 min.", "r²SCAN+U single point with band energies, 3 runs (22 atoms, 360 k-points, spin-polarised): from 33 s (bands at 19 k-points) to 1.9 min (bands at 267 k-points) on 16 vCPUs (AMD EPYC), summing to 3.1 min.", "Together these used 9.7 vCPU-hours."]}}